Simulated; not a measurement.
{"formula": "Fe5Al", "space_group": "Cmmm", "property": "orbital make-up of the electronic states", "method": {"name": "r²SCAN, with Löwdin's projections of the states", "program": "our DFT code", "known_error": "In our tests on 61 crystals, our DFT code and VASP agreed within 0.05 eV on a centre and 1 point on a share nine times in ten, but another choice of orbitals often changes a share by 10 to 60% of itself, and typically moves a centre by 0.1 eV, or by 0.3 for an early metal's d and 0.7 for a metal's p."}, "notes": ["Our DFT code projects the states on free atoms' orbitals, made orthogonal by Löwdin's method, and our own script averages over energy, so counts and shares are approximate.", "A shell's centre is the mean energy of the middle 80% of its filled states, over all its element's atoms, and its marks are the means around their 10% and 90% points. Its count includes its share of the bonds, so a formally empty shell has one too.", "Energies are from the Fermi level, and states are counted down to −12 eV, or −17 for Al 3p. A shell may have gaps between its marks, so its centre is a mean and needn't be a level. Weight in a distant band can pull a mark far out, and the centre too.", "Densities of states are of both spins, and are converged to about 5%, except beside narrow peaks and in dips. Those at the Fermi level are averaged over about 0.1 eV, so beside a steep edge they take in its tail.", "The rest of the states lies in shells that aren't named, such as most elements' outer s, or in no orbital, as between the atoms. Most metals' empty p shells aren't projected on, so their neighbours' counts and shares take in part of that weight.", "The remaining notes are on the crystal's structure and ground state.", "r²SCAN puts the magnetic metals Cr, Fe and Co too low in energy beside many of their compounds, so one that has been made can seem unstable, most of all where that element is among its competing phases.", "r²SCAN can give a metal moments that are too large, or that the real one lacks, and can choose the wrong order."], "structure": {"cell": {"a": 4.01, "b": 11.975, "c": 3.002}, "sites": [["Fe", "2a", 0, 0, 0], ["Fe", "4i", 0, 0.3283, 0], ["Fe", "4j", 0, 0.1626, 0.5], ["Al", "2c", 0.5, 0, 0.5]], "relaxed_in": "r²SCAN", "starting_structure": "a calculated one from the Alexandria database"}, "values": {"filled_shells": {"Fe 3d": {"electrons_per_atom": 6.8, "centre_eV": -2.52, "lower_mark_eV": -4.5, "upper_mark_eV": -0.8}, "Al 3p": {"electrons_per_atom": 2.7, "centre_eV": -3.88, "lower_mark_eV": -7.0, "upper_mark_eV": -1.1}}, "states_at_the_fermi_level_per_eV_per_atom": 0.53, "mean_states_per_eV_per_atom_in_ranges_from_the_fermi_level": {"−1.5 to 0 eV": 1.06, "−0.3 to 0 eV": 0.57, "0 to 0.3 eV": 0.54, "0 to 1.5 eV": 0.55}, "shares_at_the_fermi_level_percent": {"Fe 3d": 78, "Al 3p": 7, "the rest": 15}, "states_at_the_fermi_level_per_eV_per_atom_of_its_element": {"Fe 3d": 0.49, "Al 3p": 0.23}}, "ground_state": {"method": "r²SCAN", "program": "our DFT code", "energy_above_hull_meV_per_atom": 32, "magnetic_order": "ferromagnetic"}, "notes_on_the_results": {"notes": ["Within 1.5 eV of the Fermi level the density of states, per eV and atom and averaged over about 0.1 eV, is highest (1.51) at −1.35 eV. Within 1.5 eV of the Fermi level it is lowest (0.39) at +1.15 eV.", "The remaining notes are on the crystal's structure and ground state.", "The crystal lies 32 meV per atom above another structure of this formula, one built by analogy with a form of Fe₄GaAl, in space group C2/m."]}, "run_times": {"this_property": ["Our DFT code, r²SCAN single point with density of states (6 atoms, 972 k-points, 6,358-point k-mesh for the density of states, spin-polarised): 52 s on 16 vCPUs (AMD EPYC)."]}}